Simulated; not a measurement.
{"material": "amorphous SiO₂/largely crystalline HfO₂ with an oxide layer of 50% Gd and 50% La", "family": "dipole layers between amorphous silica and largely crystalline hafnia", "design": {"dopant": "La", "codopant": "Gd", "share": 50}, "added_cations_1e14_per_cm2": {"Gd": 3.63, "La": 3.63}, "method": "Learned potentials made this structure. NEP89 quenched the two films, and PET-MAD relaxed them, and then, with every mass set to 25 u, melted the middle of the stack at 5000 K, held it at 3200 K for 4.5 ps, cooled it to 1400 K in 9 ps and then to 100 K, and relaxed it. r²SCAN in VASP at 420 eV (PAW, Γ point, dipole correction) then relaxed it for up to 12 steps, towards 0.12 eV/Å. Atoms tagged 0 stayed where the potentials put them, and those tagged 2 moved as one body. A threshold shift is the vacuum step of a blank, which is the same stack with a layer of HfO₂, less this stack's. The learned potential is poor for open 4f shells, so it melted Y in place of Gd, and only the DFT relaxation tells the two apart. There Gd is trivalent, with its 4f electrons held in the core, so their levels are left out of the gap. Our DFT code has no PAW file of Eu, Gd or Yb with 4f in the core, so VASP calculated these cells. The undoped ones are our DFT code's.", "check_against_measurements": "This method missed its check: for six elements, differences between mean shifts were 0.32 V off, where 0.25 was allowed and predicting no change gives 0.44. That supports a large change's direction, and not its size. The other quantities are unchecked. Measured with Gd alone, in other stacks: about −0.35 V from a cap of unknown dose, though +0.11 V without the gate's silicon overlayer (Caraveo-Frescas et al., Applied Physics Letters, 2012).", "limits": "There is no silicon channel, gate metal or fixed charge, and the layer was put at the interface by hand. The potentials have no explicit long-range electrostatics. PET-MAD's energies favour large dipoles more than r²SCAN's do, so it probably exaggerates differences between layers. The slab's free faces can set its gap. The melt's height is fixed by an assumed volume for each oxide, which the added thickness mostly repeats.", "note": "This is one small glass. Its step scatters from glass to glass by 0.6 to 1.2 V, depending on the layer, so only the mean of many is a prediction. A state's shares are of its weight inside VASP's PAW spheres, and another division would give other shares.", "zero_of_the_shifts": "The blank only adds HfO₂ to HfO₂, which should shift nothing, yet its vacuum step lies 0.26 ± 0.05 V from that of the stack with no layer, for an unknown cause. So the zero of these shifts is unsure by about that much, and those from the blank were mostly more negative than the measured ones.", "threshold_shift_of_all_cells_V": {"mean": -0.617, "standard_error": 0.077, "cells": 128, "mean_from_the_stack_with_no_layer": -0.352}, "r2SCAN": {"vacuum_step_hafnia_less_silica_eV": -1.336, "slab_gap_eV": 4.011, "highest_filled_state_shares": {"O": 0.78, "Si": 0.0, "Hf": 0.0, "La": 0.19, "Gd": 0.03}, "lowest_empty_state_shares": {"O": 0.14, "Si": 0.0, "Hf": 0.85, "La": 0.0, "Gd": 0.0}, "threshold_shift_V": -0.308, "largest_force_left_eV_per_angstrom": 0.491, "dopants": {"Gd": {"effective_coordination_number": 4.92, "oxygen_bond_angstrom": 2.265, "share_of_its_oxygens_on_Si": 0.32, "share_of_its_oxygens_on_Hf": 0.68}, "La": {"effective_coordination_number": 4.13, "oxygen_bond_angstrom": 2.323, "share_of_its_oxygens_on_Si": 0.53, "share_of_its_oxygens_on_Hf": 0.35}}, "Si_O_Si_bridges": 42, "oxygens_on_one_Si": 12, "O_O_bonds": 0}, "structure_from_the_learned_potentials": {"cell_angstrom": [10.5, 10.5, 29.0], "elements": "O O O O O O Si Si Si O O O Si O Si Si Si Si O O O O O Si O O O Si O O Si O O O Si O O O Si O O Si O O O O O Si Si O Si O O O O O Si O O Si O Si O Si Si Si O O Si O O O O Hf Hf O Hf Hf O O Hf O O O Hf O O O O O O O Hf O Hf O O O O O Hf Hf O O O Hf Hf Hf O Hf O Hf O O O Hf O Hf O O O O O Hf O O O O O Hf O O Hf O Hf O O O Hf O O Hf Hf O O La O O La O O O O Gd O Gd O Gd La La Gd O O O", "tags": "11001100000011010001100001110101101101101100000100001011100001010101011112222112122221212122212121222122211211112112121221211112221211111111221211111111111111111111", "positions_angstrom": [[9.272, 7.577, 14.607], [3.813, 4.114, 18.396], [2.245, 6.961, 5.822], [9.739, 0.756, 5.036], [0.471, 3.836, 10.709], [7.229, 9.94, 9.911], [4.377, 3.445, 6.604], [8.325, 4.834, 6.384], [2.793, 5.748, 6.751], [3.972, 4.904, 5.971], [1.731, 2.239, 8.674], [9.006, 8.667, 5.363], [6.081, 1.385, 13.165], [4.63, 0.596, 13.414], [6.05, 4.673, 8.612], [8.008, 0.302, 11.12], [5.438, 9.182, 6.44], [8.047, 7.608, 6.161], [8.058, 1.578, 6.806], [2.815, 4.68, 9.857], [3.393, 7.244, 10.632], [2.16, 9.079, 7.573], [0.265, 2.458, 6.612], [9.608, 6.411, 8.395], [4.755, 3.789, 8.164], [6.898, 4.01, 9.824], [3.156, 8.241, 15.214], [0.4, 9.416, 11.384], [3.973, 8.956, 5.765], [10.053, 5.633, 12.717], [6.451, 1.424, 6.684], [8.046, 1.772, 10.473], [5.217, 4.313, 16.152], [10.213, 9.863, 7.243], [10.307, 7.009, 13.476], [1.22, 6.878, 14.34], [1.187, 9.284, 5.165], [5.359, 5.941, 9.407], [7.375, 3.109, 11.09], [9.506, 5.06, 7.497], [0.003, 8.097, 12.27], [3.721, 4.48, 15.477], [5.422, 9.258, 8.083], [1.712, 4.614, 7.222], [3.032, 2.526, 6.49], [6.487, 8.022, 6.034], [5.645, 2.652, 5.972], [3.62, 6.076, 9.594], [9.346, 2.083, 5.946], [3.34, 6.514, 8.063], [2.411, 8.58, 6.037], [6.914, 4.845, 7.231], [7.14, 0.313, 12.497], [8.411, 7.38, 7.769], [0.606, 9.315, 9.765], [9.141, 6.275, 9.908], [1.915, 3.294, 10.072], [0.404, 7.352, 8.166], [8.251, 6.157, 5.447], [1.647, 2.975, 7.245], [6.047, 0.08, 5.88], [2.705, 6.713, 15.009], [5.942, 1.275, 8.217], [10.148, 4.116, 12.124], [10.173, 9.781, 5.622], [5.766, 10.445, 9.159], [8.738, 3.546, 5.462], [4.69, 10.476, 10.305], [0.667, 8.96, 8.187], [8.541, 3.852, 11.899], [9.479, 10.259, 11.452], [6.146, 2.654, 12.087], [9.057, 9.889, 16.528], [2.088, 4.376, 22.432], [9.085, 4.37, 22.438], [0.336, 0.234, 22.14], [0.342, 6.959, 23.533], [5.502, 5.41, 18.573], [5.58, 4.143, 20.329], [7.339, 5.485, 22.153], [2.113, 5.454, 18.549], [7.339, 0.236, 22.147], [5.591, 5.816, 23.964], [0.321, 2.956, 21.949], [3.838, 1.706, 23.533], [9.078, 4.02, 20.135], [2.086, 0.566, 23.95], [2.595, 5.565, 16.307], [5.585, 3.004, 23.918], [5.103, 1.381, 17.001], [2.096, 8.259, 23.896], [3.855, 8.208, 21.945], [0.332, 1.708, 23.532], [0.418, 6.555, 18.136], [3.846, 6.961, 23.532], [2.907, 3.151, 15.108], [9.092, 8.256, 23.91], [2.029, 4.125, 20.288], [2.092, 5.819, 23.956], [2.08, 3.006, 23.899], [5.592, 9.621, 22.428], [9.152, 0.042, 18.538], [9.088, 0.561, 23.958], [3.841, 0.236, 22.138], [5.596, 8.258, 23.908], [7.349, 2.642, 19.831], [7.372, 7.862, 19.889], [5.591, 4.37, 22.441], [5.872, 9.37, 16.447], [3.871, 8.063, 19.826], [0.259, 1.324, 18.135], [6.655, 2.736, 16.451], [5.583, 0.561, 23.956], [9.082, 1.532, 20.026], [3.878, 6.68, 18.292], [7.335, 1.707, 23.54], [2.09, 9.334, 20.279], [9.087, 9.62, 22.431], [7.461, 9.222, 18.414], [9.094, 5.814, 23.962], [3.846, 2.957, 21.952], [0.547, 3.959, 18.127], [3.843, 5.483, 22.148], [1.996, 0.032, 18.52], [6.973, 3.914, 18.27], [2.292, 0.172, 16.563], [5.503, 1.575, 19.769], [9.079, 3.004, 23.916], [7.334, 2.954, 21.955], [2.09, 9.625, 22.425], [9.17, 9.327, 20.272], [0.338, 5.482, 22.147], [3.89, 2.84, 19.906], [3.876, 9.62, 18.421], [0.321, 7.855, 19.807], [8.582, 3.454, 16.292], [5.638, 9.333, 20.259], [2.262, 1.637, 19.714], [5.785, 10.485, 18.358], [2.106, 6.828, 20.064], [0.336, 8.207, 21.947], [7.344, 6.961, 23.54], [0.336, 2.732, 19.743], [7.345, 8.205, 21.95], [0.311, 3.231, 13.3], [0.189, 2.723, 15.792], [0.521, 0.827, 14.622], [1.757, 9.981, 12.062], [7.159, 7.41, 10.404], [7.481, 1.338, 18.057], [5.649, 6.784, 20.06], [5.923, 8.063, 11.966], [7.197, 6.595, 17.864], [7.658, 8.294, 16.279], [9.051, 6.772, 19.915], [4.209, 10.322, 15.604], [3.744, 5.665, 14.28], [9.065, 5.208, 18.248], [2.206, 1.711, 13.132], [0.564, 9.346, 15.555], [4.029, 9.015, 11.69], [0.414, 9.248, 18.287], [2.653, 2.401, 11.144], [6.558, 1.912, 14.62]]}, "structure_after_r2SCAN": {"cell_angstrom": [10.5, 10.5, 29.0], "elements": "O O O O O O Si Si Si O O O Si O Si Si Si Si O O O O O Si O O O Si O O Si O O O Si O O O Si O O Si O O O O O Si Si O Si O O O O O Si O O Si O Si O Si Si Si O O Si O O O O Hf Hf O Hf Hf O O Hf O O O Hf O O O O O O O Hf O Hf O O O O O Hf Hf O O O Hf Hf Hf O Hf O Hf O O O Hf O Hf O O O O O Hf O O O O O Hf O O Hf O Hf O O O Hf O O Hf Hf O O La O O La O O O O Gd O Gd O Gd La La Gd O O O", "tags": "11001100000011010001100001110101101101101100000100001011100001010101011112222112122221212122212121222122211211112112121221211112221211111111221211111111111111111111", "positions_angstrom": [[9.582, 7.49, 14.464], [4.223, 4.206, 17.94], [2.245, 6.961, 5.822], [9.739, 0.756, 5.036], [0.547, 3.761, 10.583], [7.378, 9.957, 9.772], [4.377, 3.445, 6.604], [8.325, 4.834, 6.384], [2.793, 5.748, 6.751], [3.972, 4.904, 5.971], [1.731, 2.239, 8.674], [9.006, 8.667, 5.363], [6.21, 1.385, 12.902], [4.765, 0.614, 13.074], [6.05, 4.673, 8.612], [8.179, 0.34, 10.937], [5.438, 9.182, 6.44], [8.047, 7.608, 6.161], [8.058, 1.578, 6.806], [2.835, 4.713, 9.84], [3.49, 7.216, 10.685], [2.16, 9.079, 7.573], [0.265, 2.458, 6.612], [9.608, 6.411, 8.395], [4.755, 3.789, 8.164], [6.997, 4.078, 9.769], [3.574, 8.264, 14.451], [0.529, 9.466, 11.321], [3.973, 8.956, 5.765], [10.261, 5.63, 12.493], [6.451, 1.424, 6.684], [8.177, 1.816, 10.293], [5.63, 4.426, 15.72], [10.213, 9.863, 7.243], [10.54, 6.972, 13.258], [1.526, 6.844, 13.974], [1.187, 9.284, 5.165], [5.368, 5.938, 9.391], [7.527, 3.137, 10.958], [9.506, 5.06, 7.497], [0.106, 8.133, 12.14], [4.125, 4.522, 15.048], [5.422, 9.258, 8.083], [1.712, 4.614, 7.222], [3.032, 2.526, 6.49], [6.487, 8.022, 6.034], [5.645, 2.652, 5.972], [3.649, 6.092, 9.59], [9.346, 2.083, 5.946], [3.34, 6.514, 8.063], [2.411, 8.58, 6.037], [6.914, 4.845, 7.231], [7.345, 0.364, 12.331], [8.411, 7.38, 7.769], [0.713, 9.364, 9.724], [9.149, 6.281, 9.908], [2.011, 3.297, 9.991], [0.404, 7.352, 8.166], [8.251, 6.157, 5.447], [1.647, 2.975, 7.245], [6.047, 0.08, 5.88], [3.086, 6.72, 14.473], [5.942, 1.275, 8.217], [10.288, 4.1, 11.99], [10.173, 9.781, 5.622], [5.83, 10.427, 9.153], [8.738, 3.546, 5.462], [4.87, 10.369, 10.393], [0.667, 8.96, 8.187], [8.683, 3.817, 11.829], [9.645, 10.36, 11.355], [6.276, 2.696, 11.927], [9.403, 9.961, 16.124], [2.52, 4.421, 21.924], [9.517, 4.415, 21.93], [0.768, 0.28, 21.633], [0.774, 7.005, 23.026], [5.888, 5.488, 18.143], [5.965, 4.208, 19.853], [7.771, 5.53, 21.646], [2.536, 5.51, 18.078], [7.771, 0.281, 21.639], [6.023, 5.861, 23.457], [0.753, 3.002, 21.442], [4.27, 1.752, 23.025], [9.511, 4.073, 19.65], [2.518, 0.612, 23.442], [3.033, 5.65, 15.84], [6.017, 3.049, 23.41], [5.343, 1.659, 16.957], [2.528, 8.305, 23.389], [4.287, 8.254, 21.437], [0.765, 1.753, 23.024], [0.853, 6.626, 17.665], [4.278, 7.007, 23.025], [3.374, 3.125, 14.8], [9.524, 8.302, 23.402], [2.452, 4.176, 19.796], [2.524, 5.865, 23.448], [2.512, 3.052, 23.392], [6.024, 9.667, 21.921], [9.543, 0.082, 18.101], [9.52, 0.607, 23.45], [4.273, 0.281, 21.631], [6.028, 8.303, 23.4], [7.796, 2.704, 19.383], [7.77, 7.897, 19.416], [6.023, 4.416, 21.933], [6.207, 9.657, 16.112], [4.268, 8.118, 19.344], [0.655, 1.369, 17.733], [6.98, 2.843, 16.135], [6.015, 0.606, 23.448], [9.493, 1.586, 19.568], [4.296, 6.769, 17.817], [7.768, 1.753, 23.032], [2.478, 9.367, 19.799], [9.519, 9.666, 21.923], [7.846, 9.3, 18.005], [9.526, 5.859, 23.454], [4.278, 3.002, 21.444], [0.96, 4.02, 17.657], [4.275, 5.529, 21.64], [2.37, 0.081, 18.101], [7.354, 4.005, 17.857], [2.586, 0.164, 16.142], [6.009, 1.621, 19.493], [9.511, 3.05, 23.408], [7.766, 3.0, 21.447], [2.522, 9.671, 21.917], [9.592, 9.361, 19.8], [0.77, 5.528, 21.64], [4.362, 2.849, 19.381], [4.265, 9.735, 18.005], [0.733, 7.902, 19.324], [8.857, 3.525, 15.861], [6.045, 9.372, 19.794], [2.693, 1.704, 19.23], [6.181, 10.574, 18.045], [2.529, 6.883, 19.573], [0.768, 8.252, 21.44], [7.776, 7.007, 23.032], [0.771, 2.799, 19.28], [7.777, 8.251, 21.442], [0.534, 3.282, 13.15], [0.443, 2.728, 15.5], [0.729, 0.862, 14.33], [1.864, 10.001, 12.041], [7.166, 7.418, 10.328], [7.86, 1.409, 17.617], [6.036, 6.854, 19.616], [6.132, 8.049, 12.001], [7.554, 6.692, 17.452], [7.91, 8.408, 15.846], [9.459, 6.832, 19.432], [4.585, 10.785, 15.343], [4.076, 5.607, 13.758], [9.471, 5.307, 17.754], [2.43, 1.757, 12.922], [0.881, 9.364, 15.14], [4.14, 8.911, 11.873], [0.791, 9.303, 17.829], [2.866, 2.383, 10.945], [6.541, 1.788, 14.453]]}, "run_times": ["melt and quench of 2 cells with the learned potential PET-MAD, 64 runs (164 atoms): 2,233 to 5,214 s each on 4 vCPUs (AMD EPYC, Intel Xeon).", "r²SCAN relaxation in VASP, 128 runs (164 atoms): 1,324 to 6,794 s each on 16 vCPUs (AMD EPYC, Intel Xeon).", "HSE06 single point in VASP, 4 runs (164 atoms): 1,535 to 2,508 s each on 16 vCPUs (AMD EPYC)."]}